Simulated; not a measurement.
{"formula": "InCl", "space_group": "Cmcm", "property": "spontaneous polarisation and its reversal", "method": {"name": "the symmetry of the structure as r²SCAN+rVV10 relaxed it, within 0.03 Å", "program": "dft", "known_error": "A shallow polar well can be lost in this method, as that of SbSI, a real ferroelectric, was in our tests."}, "notes": ["The remaining notes are on the crystal's structure and ground state.", "The gap of a halide in r²SCAN+rVV10 is typically 25 to 35% too narrow, by our tests."], "values": {"spontaneous_polarisation_μC_per_cm2": 0}, "structure": {"cell": {"a": 4.187, "b": 12.122, "c": 4.434}, "sites": [["In", "4c", 0, 0.1075, 0.25], ["Cl", "4c", 0, 0.3395, 0.25]], "relaxed_in": "r²SCAN+rVV10", "starting_structure": "a calculated one from the Materials Project"}, "ground_state": {"method": "r²SCAN+rVV10", "program": "dft", "energy_above_hull_meV_per_atom": 7, "magnetic_order": "none"}, "notes_on_the_results": {"notes": ["The polar starting structure relaxes into one that isn't polar, and so has nothing to reverse.", "The remaining notes are on the crystal's structure and ground state.", "The crystal's relaxation began in space group Cmc2_1 with 4 atoms in the primitive cell, and ended within 0.03 Å of the higher symmetry of space group Cmcm."]}}